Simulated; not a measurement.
{"formula": "Ti5CuGa3", "space_group": "P6_3/mcm", "property": "magnetic moments under pressure", "method": {"name": "r²SCAN, from cells of slightly less and more volume with the shape and atoms relaxed, at 0 K", "program": "dft", "known_error": "In our tests of r²SCAN on three strongly magnetic metals, the net moment's fall with pressure was within 12% of the measured one in two of them, but three times too small in YFe₂, and in 29 crystals whose d ln m/d ln V was 1 or more, another meta-GGA found no magnetic order in half, and typically differed by a factor of two in the rest."}, "notes": ["The remaining notes are on the crystal's structure and ground state.", "r²SCAN can give a metal moments that are too large, or that the real one lacks, and can choose the wrong order."], "caution": "The crystal's structure or ground state is in some doubt; see the notes after the results.", "structure": {"cell": {"a": 7.779, "c": 5.35}, "sites": [["Ti", "4d", "1/3", "2/3", 0], ["Ti", "6g", 0.2977, 0, 0.25], ["Cu", "2b", 0, 0, 0], ["Ga", "6g", 0.636, 0, 0.25]], "relaxed_in": "r²SCAN", "starting_structure": "a calculated one from the Alexandria database"}, "values": {"log_moment_slope_with_log_volume": 4.09, "hydrostatic_bulk_modulus_GPa": 123}, "ground_state": {"method": "r²SCAN", "program": "dft", "energy_above_hull_meV_per_atom": 43, "magnetic_order": "antiferromagnetic", "kind_of_order_is_decided_in_this_method": false}, "notes_on_the_results": {"notes": ["With 2% less and more volume (steps of 0.02 in ln V), and the shape and atoms relaxed, in the same magnetic order, the pressure changes by +2.58 and −2.35 GPa, which is a bulk modulus of 123 GPa. Each 1% of volume changes a by 0.31% and c by 0.39%.", "The integral of the spin density's size, which is 0.22 μB per atom, changes by −7.87% when squeezed and by +8.48% when stretched, so d ln m/d ln V is 4.09.", "The remaining notes are on the crystal's structure and ground state.", "The magnetic order is undecided, since the lowest states are too close to rank with confidence."]}, "run_times": {"this_property": ["r²SCAN relaxation in a fixed cell, 5 runs (18 atoms, 441 k-points, spin-polarised): from 34 s (1 step) to 2.3 min (4 steps) on 16 vCPUs (Intel Xeon), summing to 6.6 min."]}}